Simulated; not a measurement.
{"reaction": "GeMe3Br → GeMe2Br + Me", "what": "Loss of Me from bromotrimethylgermane as a radical, in the gas", "ligands": {"Me": "methyl"}, "about": "Each species is calculated as one uncharged molecule in vacuum, in its lowest form found, whatever its form in a real solid, liquid or vapour. Molecules are chosen to fill series, and some have never been made.", "series": ["Loss of Me from MMe3Br as a radical, in the gas", "Loss of X from GeBrX3 as a radical, in the gas", "Loss of Me from GeMe3Z as a radical, in the gas"], "method": {"program": "The DFT code, in Gaussian basis sets, with all electrons and scalar relativity (X2C).", "structures": "Shapes, conformers and spins were searched with the learned potential OrbMol-v2. The lowest few of each spin were then relaxed in PBE0-D3(BJ), which also gave the harmonic vibrations. That used x2c-TZVPPall on C and H, and the energies' basis on other atoms.", "energies": "Single points on those structures, each with a search for lower electronic states, in x2c-TZVPPall (quadruple zeta from K on) with added diffuse functions, and with no counterpoise correction. Open shells are unrestricted, and so is a singlet where that lowers it. Each species has the spin that is lowest in ωB97M-V, which is the main method. ωB97M(2) is a double hybrid.", "CCSD(T)": "On restricted Hartree–Fock orbitals, in x2c-TZVPPall, plus MP2's change on going to x2c-QZVPPall with added diffuse functions. Hf to Hg instead have cc-pwCVTZ-PP and cc-pwCVQZ-PP, with core potentials. The valence is correlated, with any shells just under it, and the rest is frozen. It isn't extrapolated to a complete basis.", "thermal_terms": "An ideal gas at 1 bar, of rigid rotors with PBE0-D3(BJ)'s unscaled harmonic vibrations. The entropy of modes under about 100 cm⁻¹ is damped by Grimme's formula. Only one conformer counts, so entropies and free energies of floppy molecules are rough. All the methods share these terms, and the spin–orbit shift.", "charges_and_bond_orders": "Intrinsic charges and spin populations come from the DFT code's own form of intrinsic atomic orbitals, and bond orders are Wiberg–Mayer indices in similar orbitals.", "spin_orbit_coupling": "Only degenerate radicals' first-order lowering is counted, from their PBE0 orbitals, or for a free atom from the DFT code's built-in PBE atom."}, "check_against_measurements": "On 36 measured main-group bond enthalpies (nearly all to H, halogens or alkyls, and none of them to Ga or In), ωB97M-V is off by a mean of 10 kJ/mol (3.1%), and passes the marks that were set beforehand. Its changes between like molecules are 18% off, and 40 of the 40 clear ones have the right sign. The other methods' mean errors are PBE0-D3(BJ) 4.7% on 39, r²SCAN-D4 5.4% on 39, ωB97M(2) 3.3%, CCSD(T) 3.3% on 38. Cases that the two ωB97M functionals were probably fitted to don't count for those.", "check_of_the_search": "Of 139 random reactions that were searched again, with 2.5 times the effort and other random starts, 0 of 263 species and 2 of 32 saddles came out over 4 kJ/mol lower. The largest fall in a barrier was 41 kJ/mol (13%). The reaction enthalpies moved by a mean of 0.1 kJ/mol (0.04%). That leaves out 1 whose repeat hadn't ended.", "products_less_reactants": {"enthalpy_at_298_K_kJ_per_mol": {"ωB97M-V": 331.9, "PBE0-D3(BJ)": 323.3, "r²SCAN-D4": 305.4, "ωB97M(2)": 340.3, "CCSD(T)": 336.5}, "agreement": "The 5 values agree on its sign. They span 35 kJ/mol, or 11% of ωB97M-V's.", "its_parts_kJ_per_mol": {"ωB97M-V electronic energy": 347.5, "spin–orbit shift": 0.0, "PBE0-D3(BJ) zero-point energy": -20.5, "heating to 298 K": 4.9}, "PBE0-D3(BJ)_entropy_at_298_K_J_per_mol_K": 171, "ωB97M-V_Gibbs_energy_at_1_bar_kJ_per_mol": {"298 K": 281, "500 K": 246, "700 K": 211}, "D3(BJ)_dispersion's_part_of_PBE0's_value_kJ_per_mol": 8.1}, "the_broken_bond_in_PBE0-D3(BJ)": {"ligand": "Me", "distances_Å": {"Ge–C": 1.94}, "bond_order": 0.91, "relaxed_force_constant_N_per_m": 265, "ligand's_intrinsic_charge_e": -0.22, "ligand's_Bader_charge_e": -0.35, "electronic_energy_to_part_the_unrelaxed_fragments_kJ_per_mol": 370, "their_relaxation_afterwards_kJ_per_mol": {"the rest": -1, "the ligand": -31}}, "ceilings_on_the_rate": {"method": "A rough ceiling, as no path was searched: the equilibrium constant, times the rate at which the two products would rejoin if every collision of hard spheres 5 Å across did so, and at most kT/h. A barrier to rejoining, a change of spin or the need to line up makes the real rate lower, perhaps by powers of ten. It's the forward rate alone, in the high-pressure limit, so a small molecule at a reactor's pressure can be far slower, and a surface far faster. The rates aren't checked against measurements, and an error of 10 kJ/mol changes one 8-fold at 300 °C. The methods share their entropies, whose error can be tenfold too, and isn't in the spread.", "200 °C": {"log10_of_the_rate_per_s": {"ωB97M-V": -17.6, "PBE0-D3(BJ)": -16.7, "r²SCAN-D4": -14.7, "ωB97M(2)": -18.6, "CCSD(T)": -18.2}, "spread_across_methods_in_powers_of_ten": 3.9, "in_ωB97M-V": {"set_by": "the products' parting", "ΔH_kJ_per_mol": 332, "log10_of_the_prefactor_of_exp(−ΔH/RT)_per_s": 19.0}}, "300 °C": {"log10_of_the_rate_per_s": {"ωB97M-V": -11.3, "PBE0-D3(BJ)": -10.5, "r²SCAN-D4": -8.9, "ωB97M(2)": -12.0, "CCSD(T)": -11.7}, "spread_across_methods_in_powers_of_ten": 3.2, "in_ωB97M-V": {"set_by": "the products' parting", "ΔH_kJ_per_mol": 332, "log10_of_the_prefactor_of_exp(−ΔH/RT)_per_s": 19.0}}, "400 °C": {"log10_of_the_rate_per_s": {"ωB97M-V": -6.8, "PBE0-D3(BJ)": -6.1, "r²SCAN-D4": -4.8, "ωB97M(2)": -7.5, "CCSD(T)": -7.2}, "spread_across_methods_in_powers_of_ten": 2.7, "in_ωB97M-V": {"set_by": "the products' parting", "ΔH_kJ_per_mol": 331, "log10_of_the_prefactor_of_exp(−ΔH/RT)_per_s": 18.9}}}, "species": [{"species": "GeMe3Br", "name": "bromotrimethylgermane", "formula": "C3H9BrGe", "spin": "singlet", "starts_relaxed": {"by the learned potential": 16, "by DFT, until clearly higher": 1}, "in_PBE0-D3(BJ)": {"bonds_to_the_centre": [{"ligand": "Me", "count": 3, "distances_Å": {"Ge–C": 1.939}, "bond_order": 0.91, "relaxed_force_constant_N_per_m": 265, "ligand's_intrinsic_charge_e": -0.22}, {"ligand": "Br", "count": 1, "distances_Å": {"Ge–Br": 2.337}, "bond_order": 0.86, "relaxed_force_constant_N_per_m": 181, "ligand's_intrinsic_charge_e": -0.33}], "angles_degrees": {"Br–Ge–C": [106], "C–Ge–C": [113]}, "centre's_charge_e": {"intrinsic": 1.0, "Bader": 1.61}, "dipole_moment_D": 2.99, "highest_filled_level_eV": -7.69, "orbital_gap_eV": 7.28, "zero_point_energy_kJ_per_mol": 291.5, "entropy_at_298_K_J_per_mol_K": 392, "strongest_harmonic_infrared_bands_[cm⁻¹,km/mol]": [[281, 35], [621, 45], [765, 16], [850, 165], [1261, 33]], "atoms_Å": "Ge 0.000 0.000 0.000; C 0.088 0.128 1.933; H -0.524 -0.649 2.387; H 1.117 0.009 2.269; H -0.280 1.105 2.253; C 1.173 1.265 -0.887; H 0.853 2.285 -0.666; H 1.143 1.109 -1.964; H 2.196 1.131 -0.539; C -1.818 0.070 -0.671; H -2.420 -0.708 -0.202; H -2.257 1.044 -0.445; H -1.824 -0.081 -1.750; Br 0.808 -2.125 -0.543"}}, {"species": "GeMe2Br", "name": "bromodimethylgermanium", "formula": "C2H6BrGe", "spin": "doublet", "⟨S²⟩_in_ωB97M-V": 0.752, "starts_relaxed": {"by the learned potential": 16, "by DFT, until clearly higher": 1}, "in_PBE0-D3(BJ)": {"bonds_to_the_centre": [{"ligand": "Me", "count": 2, "distances_Å": {"Ge–C": 1.958}, "bond_order": 0.94, "relaxed_force_constant_N_per_m": 234, "ligand's_intrinsic_charge_e": -0.2}, {"ligand": "Br", "count": 1, "distances_Å": {"Ge–Br": 2.334}, "bond_order": 0.95, "relaxed_force_constant_N_per_m": 181, "ligand's_intrinsic_charge_e": -0.29}], "angles_degrees": {"Br–Ge–C": [106], "C–Ge–C": [112]}, "centre's_charge_e": {"intrinsic": 0.69, "Bader": 1.15}, "centre's_intrinsic_spin_population": 0.75, "dipole_moment_D": 2.76, "highest_filled_level_eV": -5.96, "orbital_gap_eV": 3.14, "zero_point_energy_kJ_per_mol": 192.8, "entropy_at_298_K_J_per_mol_K": 369, "strongest_harmonic_infrared_bands_[cm⁻¹,km/mol]": [[281, 32], [557, 15], [594, 25], [793, 22], [850, 41]], "atoms_Å": "Ge 0.000 0.000 0.000; C 1.320 -0.516 -1.351; H 0.806 -0.803 -2.269; H 1.968 0.340 -1.547; H 1.920 -1.349 -0.991; C -1.017 1.586 -0.532; H -0.314 2.393 -0.745; H -1.684 1.890 0.271; H -1.598 1.361 -1.427; Br 1.206 0.599 1.906"}}, {"species": "Me", "name": "methyl radical", "formula": "CH3", "smiles": "[CH3]", "spin": "doublet", "⟨S²⟩_in_ωB97M-V": 0.753}], "run_times": ["search over shapes, conformers and spins, with the learned potential OrbMol-v2, 3 runs (4 to 14 atoms): 14 to 48 s each on 4 vCPUs (AMD EPYC).", "PBE0-D3(BJ) relaxations and vibrations, in the DFT code (14 atoms): 118 s on 8 vCPUs (AMD EPYC).", "single points in four functionals, with PBE0's charges and bond orders, in the DFT code (14 atoms): 80 s on 8 vCPUs (AMD EPYC).", "PBE0-D3(BJ) relaxations and vibrations, in the DFT code, 2 runs (4 to 10 atoms): 14 to 205 s each on 4 vCPUs (AMD EPYC, Intel Xeon).", "single points in four functionals, with PBE0's charges and bond orders, in the DFT code, 2 runs (4 to 10 atoms): 15 to 97 s each on 4 vCPUs (AMD EPYC).", "CCSD(T) in a triple-zeta basis, and MP2 in a quadruple-zeta one, in the DFT code, 2 runs (10 to 14 atoms): 113 to 204 s each on 16 vCPUs (AMD EPYC).", "CCSD(T) in a triple-zeta basis, and MP2 in a quadruple-zeta one, in the DFT code (4 atoms): 4 s on 4 vCPUs (AMD EPYC).", "PBE0-D3(BJ) single points of the two unrelaxed fragments, in the DFT code (10 atoms): 9 s on 4 vCPUs (AMD EPYC)."]}